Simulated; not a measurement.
{"formula": "Ba2CuMgCr2F14", "space_group": "C2/c", "property": "refractive index and optical absorption", "method": {"name": "r²SCAN+U by independent particles, moved to HSE06's gap, without excitons, local fields, phonons or spin–orbit coupling", "program": "dft", "known_error": "We have no test on magnets, and in our tests on 54 other crystals with direct gaps over 1.2 eV, it missed the refractive index measured below the gap by 3% on average."}, "notes": ["The onsets share the error of HSE06's gap. In our tests on 44 magnetic insulators of 3d metals, HSE06 missed the measured gap, mostly an edge of absorption, by 0.7 eV on average, and was usually too wide.", "Coordinates of k are in the reciprocal axes of the conventional cell.", "The remaining notes are on the crystal's structure and ground state.", "r²SCAN+U can choose the wrong magnetic order, or give one to a crystal that really has none."], "caution": "Some of these results are doubtful; see the notes after them.", "values": {"refractive_index_at_long_wavelengths": 1.53, "electronic_permittivity": 2.33, "refractive_index_at_589_nm": 1.54, "refractive_index_at_589_nm_by_polarisation": {"at 15° from a": 1.53, "along b": 1.54, "at 17° from c": 1.54}, "birefringence_at_long_wavelengths": 0.011, "birefringence_at_589_nm": 0.012, "abbe_number": 77, "onset_of_direct_absorption_at_1_per_μm_eV": 4.81, "onset_above_band_gap_eV": 0.38, "onset_of_direct_absorption_at_10_per_μm_eV": 5.02, "direct_absorption_at_589_nm_per_μm": 0, "efficiency_of_an_ideal_solar_cell_0.5_μm_thick_by_direct_absorption_percent": 0.0}, "structure": {"cell": {"a": 13.932, "b": 5.168, "c": 14.41, "beta": 91.44}, "sites": [["Ba", "8f", 0.1853, 0.4299, 0.1207], ["Cu", "4a", 0, 0, 0], ["Mg", "4e", 0, 0.9442, 0.25], ["Cr", "8f", 0.1183, 0.4881, 0.373], ["F", "8f", 0.0052, 0.3871, 0.6627], ["F", "8f", 0.0508, 0.0635, 0.1215], ["F", "8f", 0.0774, 0.3084, 0.4827], ["F", "8f", 0.108, 0.1965, 0.2901], ["F", "8f", 0.1366, 0.217, 0.9523], ["F", "8f", 0.1666, 0.3029, 0.7755], ["F", "8f", 0.2535, 0.0962, 0.5926]], "relaxed_in": "r²SCAN+U (U = 1 eV on Cr)", "starting_structure": "a calculated one from the Materials Project"}, "ground_state": {"method": "r²SCAN+U", "program": "dft", "energy_above_hull_meV_per_atom": 24, "magnetic_order": "ferrimagnetic", "kind_of_order_is_decided_in_this_method": false}, "notes_on_the_results": {"notes": ["Every transition is moved up by 2.84 eV, which makes the least direct gap 4.43 eV, as in HSE06. That is also its band gap.", "The transition across r²SCAN+U's least direct gap, at the zone-boundary point k = (1, 0, 0), is forbidden or nearly so: its Kane energy 2|p|²/m is under 0.01 eV. No transition at that point up to 3.0 eV higher has a mean Kane energy of 1 eV.", "Direct absorption that is under 1 per μm, but can still matter in a thick piece, begins at the least direct gap of 4.43 eV.", "The polarisations' onsets lie close together: their spread, from where one reaches 1 per μm to where all do, is 0.08 eV.", "Up to 11 eV, the mean ε₂, smoothed by 0.1 eV, has peaks of 0.47 at 5.0 eV, 0.36 at 7.7 eV, 0.36 at 8.6 eV and 1.7 at 10.3 eV.", "The shift exceeds the gap that it corrects, so the strength of the absorption near the edge is uncertain. Where that absorption is strong, the index is uncertain too, even at long wavelengths. In a magnet one shift for all transitions is crude, and those within an ion's own shell, which colour many such crystals, are missing.", "The remaining notes are on the crystal's structure and ground state.", "The magnetic order is undecided, since the lowest states are too close to rank with confidence.", "The crystal has moments on Cu, which has no U, and in our tests on such compounds the gap in r²SCAN+U was typically a third of HSE06's."]}, "run_times": {"this_property": ["HSE06 single point with band energies (40 atoms, 15 k-points, bands at 6 k-points, spin-polarised): 73 s on 32 vCPUs (AMD EPYC).", "r²SCAN+U single point with independent-particle optics (40 atoms, 80 k-points, 40-point k-mesh for the optics, 334 bands, k·p interpolation between the k-points, spin-polarised): 2.8 min on 16 vCPUs (AMD EPYC).", "r²SCAN+U single point with independent-particle optics (40 atoms, 80 k-points, 1 k-point for the optics, 96 empty bands, spin-polarised): 3.0 min on 16 vCPUs (AMD EPYC).", "Together these used 2.2 vCPU-hours."]}}